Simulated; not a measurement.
{"material": "amorphous SiO₂/largely crystalline HfO₂ with an oxide layer of 75% Ag and 25% Mo", "family": "dipole layers between amorphous silica and largely crystalline hafnia", "design": {"dopant": "Mo", "codopant": "Ag", "share": 75}, "added_cations_1e14_per_cm2": {"Ag": 5.44, "Mo": 1.81}, "method": "Learned potentials made this structure. NEP89 quenched the two films, and PET-MAD relaxed them, and then, with every mass set to 25 u, melted the middle of the stack at 5000 K, held it at 3200 K for 4.5 ps, cooled it to 1400 K in 9 ps and then to 100 K, and relaxed it. r²SCAN at 500 eV (PAW, Γ point, dipole correction) then relaxed it for up to 12 steps, towards 0.12 eV/Å. Atoms tagged 0 stayed where the potentials put them, and those tagged 2 moved as one body. The undoped stacks' and crystalline oxides' values were calculated beforehand in the DFT code, with the same PAW files. A threshold shift is the vacuum step of a blank, which is the same stack with a layer of HfO₂, less this stack's.", "check_against_measurements": "This method missed its check: for six elements, differences between mean shifts were 0.32 V off, where 0.25 was allowed and predicting no change gives 0.44. That supports a large change's direction, and not its size. The other quantities are unchecked. No measured shift was compared for Ag. No measured shift was compared for Mo.", "limits": "There is no silicon channel, gate metal or fixed charge, and the layer was put at the interface by hand. The potentials have no explicit long-range electrostatics. PET-MAD's energies favour large dipoles more than r²SCAN's do, so it probably exaggerates differences between layers. The slab's free faces can set its gap. The melt's height is fixed by an assumed volume for each oxide, which the added thickness mostly repeats.", "note": "This is one small glass. Its step scatters from glass to glass by 0.6 to 1.2 V, depending on the layer, so only the mean of many is a prediction. A state's shares are as the DFT code divides it among the atoms, and another division would give other shares.", "zero_of_the_shifts": "The blank only adds HfO₂ to HfO₂, which should shift nothing, yet its vacuum step lies 0.26 ± 0.05 V from that of the stack with no layer, for an unknown cause. So the zero of these shifts is unsure by about that much, and those from the blank were mostly more negative than the measured ones.", "threshold_shift_of_all_cells_V": {"mean": -0.892, "standard_error": 0.084, "cells": 124, "mean_from_the_stack_with_no_layer": -0.617}, "r2SCAN": {"vacuum_step_hafnia_less_silica_eV": -0.524, "slab_gap_eV": 2.121, "highest_filled_state_shares": {"O": 0.53, "Si": 0.02, "Hf": 0.02, "Mo": 0.0, "Ag": 0.43}, "lowest_empty_state_shares": {"O": 0.35, "Si": 0.01, "Hf": 0.03, "Mo": 0.57, "Ag": 0.04}, "threshold_shift_V": -1.479, "largest_force_left_eV_per_angstrom": 0.087, "dopants": {"Ag": {"effective_coordination_number": 2.75, "oxygen_bond_angstrom": 2.233, "share_of_its_oxygens_on_Si": 0.27, "share_of_its_oxygens_on_Hf": 0.67}, "Mo": {"effective_coordination_number": 4.11, "oxygen_bond_angstrom": 1.801, "share_of_its_oxygens_on_Si": 0.11, "share_of_its_oxygens_on_Hf": 0.67}}, "Si_O_Si_bridges": 45, "oxygens_on_one_Si": 6, "O_O_bonds": 0}, "structure_from_the_learned_potentials": {"cell_angstrom": [10.5, 10.5, 30.0], "elements": "O O Si O Si Si Si O O O O Si O O O O O O O Si O Si O Si O Si Si O O Si O Si O O O O O Si O O Si O Si Si O O Si O O O O Si Si O O O Si O Si O O O O O O O O Si O Si Si O Hf O O Hf O Hf O O Hf O Hf O O O O O Hf Hf O O Hf O O O O Hf O O Hf O O O O O O O Hf Hf O O O O Hf O Hf O Hf Hf O O Hf Hf Hf O O Hf O O Hf O Hf O O O O Hf O Hf O O O O Mo O Ag O O O Ag Ag O Ag Ag O O Ag O Mo O", "tags": "01110001101101101001010101101101101111000100010111111011000110001001110122111111122221211221121121211211112212212122222112221121222221112211212111111111111111111", "positions_angstrom": [[1.367, 3.552, 9.382], [1.165, 5.017, 11.7], [6.771, 5.051, 9.888], [4.595, 4.67, 12.43], [2.68, 0.043, 7.587], [1.785, 3.06, 7.886], [7.221, 2.867, 6.27], [4.009, 9.998, 12.807], [8.752, 9.097, 11.295], [1.906, 1.447, 7.819], [6.311, 10.471, 11.656], [3.826, 8.421, 12.603], [5.672, 4.278, 8.974], [0.994, 9.981, 17.001], [5.026, 7.372, 12.961], [3.459, 10.0, 8.933], [3.358, 3.596, 14.403], [0.466, 3.497, 6.96], [2.461, 7.602, 8.912], [1.969, 3.671, 15.355], [6.526, 1.433, 5.869], [1.017, 7.925, 13.543], [8.234, 2.994, 7.623], [7.685, 10.269, 10.825], [9.153, 5.465, 6.893], [5.503, 5.983, 12.288], [9.834, 1.413, 12.023], [6.089, 9.77, 7.103], [8.544, 1.138, 11.042], [5.339, 0.428, 12.896], [8.081, 5.749, 9.211], [10.386, 9.258, 11.17], [0.097, 2.698, 11.452], [5.876, 3.805, 6.483], [1.837, 2.282, 16.116], [0.539, 8.059, 12.01], [5.917, 6.171, 10.734], [1.4, 3.544, 11.01], [10.291, 7.312, 8.206], [7.688, 7.738, 7.681], [4.943, 3.433, 7.794], [9.456, 1.572, 13.588], [8.811, 6.591, 8.014], [9.366, 3.856, 6.74], [3.839, 0.305, 6.439], [3.613, 8.227, 11.031], [5.399, 0.698, 6.836], [2.745, 2.971, 11.726], [9.3, 4.901, 12.769], [6.91, 5.676, 13.092], [2.632, 7.95, 13.581], [0.365, 5.047, 13.124], [7.804, 4.382, 12.569], [5.242, 8.067, 8.893], [7.39, 4.072, 11.04], [0.89, 3.918, 14.126], [3.756, 8.474, 9.464], [8.5, 3.417, 5.351], [6.584, 8.789, 8.271], [4.859, 1.983, 12.859], [0.466, 9.05, 14.544], [1.533, 9.385, 7.29], [3.312, 3.668, 7.584], [7.314, 9.8, 9.32], [7.627, 1.493, 15.57], [0.505, 9.265, 9.683], [5.182, 1.82, 8.026], [8.469, 2.436, 14.57], [7.444, 3.122, 13.479], [3.863, 3.279, 12.891], [1.046, 8.33, 8.469], [0.319, 0.142, 11.878], [8.534, 9.563, 23.115], [5.036, 0.498, 24.642], [6.877, 9.253, 18.973], [1.31, 10.472, 19.085], [1.589, 9.294, 20.862], [3.167, 8.053, 20.278], [7.728, 6.394, 17.717], [5.031, 9.158, 20.893], [10.419, 2.682, 20.454], [10.281, 5.431, 22.833], [1.53, 4.312, 23.119], [3.284, 0.175, 22.83], [3.282, 5.422, 22.824], [8.601, 4.113, 20.981], [10.284, 0.18, 22.822], [1.707, 6.751, 20.666], [8.748, 5.181, 19.264], [6.784, 6.898, 24.215], [1.532, 0.497, 24.643], [10.216, 9.188, 19.209], [5.234, 0.029, 19.119], [1.529, 2.939, 24.593], [10.225, 1.234, 18.931], [8.451, 6.789, 20.524], [5.029, 2.94, 24.597], [8.573, 0.126, 19.377], [3.282, 2.896, 22.637], [3.291, 9.745, 18.953], [6.752, 2.77, 20.476], [8.531, 5.75, 24.649], [1.82, 1.586, 20.215], [3.089, 4.142, 18.89], [1.491, 3.983, 21.064], [10.323, 3.956, 18.903], [10.282, 8.153, 22.636], [6.783, 8.152, 22.632], [6.867, 8.047, 20.579], [10.284, 6.901, 24.221], [5.033, 5.749, 24.638], [5.441, 7.001, 19.349], [10.284, 2.904, 22.635], [10.39, 6.418, 18.921], [3.284, 6.895, 24.212], [3.283, 8.148, 22.628], [10.284, 1.647, 24.217], [6.785, 0.179, 22.825], [6.784, 1.645, 24.22], [3.288, 3.06, 20.545], [8.712, 10.14, 17.215], [8.534, 0.497, 24.643], [1.533, 9.562, 23.114], [3.283, 1.645, 24.221], [10.424, 7.702, 20.52], [5.083, 4.025, 21.05], [8.532, 8.192, 24.588], [1.691, 5.465, 18.401], [5.032, 8.19, 24.586], [8.535, 2.939, 24.59], [5.032, 4.307, 23.118], [6.784, 5.426, 22.827], [8.533, 4.314, 23.12], [6.911, 1.295, 18.948], [6.974, 4.086, 18.966], [8.417, 9.36, 21.025], [1.535, 8.191, 24.587], [5.034, 9.561, 23.114], [4.812, 1.635, 20.231], [6.895, 10.199, 15.97], [1.535, 5.75, 24.644], [9.127, 3.53, 15.517], [6.778, 2.9, 22.639], [5.864, 8.189, 16.498], [6.006, 6.792, 17.588], [8.569, 1.628, 20.778], [4.846, 3.396, 17.619], [10.092, 7.569, 16.683], [8.421, 9.097, 15.063], [6.007, 10.421, 14.249], [3.121, 8.638, 16.66], [9.666, 5.523, 16.046], [0.511, 6.443, 13.954], [3.52, 1.219, 16.47], [7.883, 3.162, 17.274], [5.208, 5.499, 16.795], [1.797, 4.925, 16.436], [7.86, 7.455, 13.921], [2.803, 7.146, 18.4], [10.018, 9.196, 16.22], [5.221, 0.217, 17.092]]}, "structure_after_r2SCAN": {"cell_angstrom": [10.5, 10.5, 30.0], "elements": "O O Si O Si Si Si O O O O Si O O O O O O O Si O Si O Si O Si Si O O Si O Si O O O O O Si O O Si O Si Si O O Si O O O O Si Si O O O Si O Si O O O O O O O O Si O Si Si O Hf O O Hf O Hf O O Hf O Hf O O O O O Hf Hf O O Hf O O O O Hf O O Hf O O O O O O O Hf Hf O O O O Hf O Hf O Hf Hf O O Hf Hf Hf O O Hf O O Hf O Hf O O O O Hf O Hf O O O O Mo O Ag O O O Ag Ag O Ag Ag O O Ag O Mo O", "tags": "01110001101101101001010101101101101111000100010111111011000110001001110122111111122221211221121121211211112212212122222112221121222221112211212111111111111111111", "positions_angstrom": [[1.367, 3.552, 9.382], [1.229, 4.862, 11.74], [6.8, 5.009, 9.89], [4.69, 4.501, 12.352], [2.68, 0.043, 7.587], [1.785, 3.06, 7.886], [7.221, 2.867, 6.27], [4.077, 9.825, 12.943], [8.762, 8.97, 11.253], [1.906, 1.447, 7.819], [6.34, 10.318, 11.683], [3.868, 8.276, 12.612], [5.672, 4.278, 8.974], [1.253, 9.666, 16.969], [5.051, 7.211, 12.971], [3.459, 10.0, 8.933], [3.437, 3.489, 14.324], [0.466, 3.497, 6.96], [2.461, 7.602, 8.912], [2.086, 3.427, 15.312], [6.526, 1.433, 5.869], [1.029, 7.731, 13.467], [8.234, 2.994, 7.623], [7.71, 10.171, 10.844], [9.153, 5.465, 6.893], [5.563, 5.842, 12.296], [9.91, 1.267, 12.03], [6.089, 9.77, 7.103], [8.594, 1.02, 11.077], [5.403, 0.27, 12.95], [8.081, 5.749, 9.211], [10.391, 9.125, 11.169], [0.202, 2.512, 11.417], [5.876, 3.805, 6.483], [2.009, 1.968, 15.929], [0.529, 7.871, 11.938], [5.979, 6.122, 10.759], [1.464, 3.423, 11.004], [10.291, 7.312, 8.206], [7.688, 7.738, 7.681], [4.943, 3.433, 7.794], [9.547, 1.449, 13.586], [8.811, 6.591, 8.014], [9.366, 3.856, 6.74], [3.839, 0.305, 6.439], [3.67, 8.218, 11.027], [5.399, 0.698, 6.836], [2.838, 2.834, 11.645], [9.356, 4.671, 12.74], [6.963, 5.497, 13.098], [2.638, 7.732, 13.49], [0.406, 4.85, 13.15], [7.844, 4.206, 12.541], [5.242, 8.067, 8.893], [7.427, 3.984, 10.993], [0.949, 3.728, 14.143], [3.756, 8.474, 9.464], [8.5, 3.417, 5.351], [6.584, 8.789, 8.271], [4.905, 1.813, 12.847], [0.52, 8.889, 14.457], [1.533, 9.385, 7.29], [3.312, 3.668, 7.584], [7.314, 9.8, 9.32], [7.756, 1.318, 15.567], [0.505, 9.265, 9.683], [5.182, 1.82, 8.026], [8.516, 2.287, 14.529], [7.477, 2.919, 13.413], [3.94, 3.128, 12.833], [1.046, 8.33, 8.469], [0.35, -0.037, 11.935], [8.839, 9.113, 23.08], [5.341, 0.049, 24.607], [7.158, 8.859, 18.928], [1.609, 10.059, 19.078], [1.871, 8.839, 20.818], [3.491, 7.603, 20.213], [7.914, 6.094, 17.786], [5.338, 8.775, 20.882], [10.706, 2.287, 20.421], [10.586, 4.981, 22.799], [1.834, 3.862, 23.084], [3.589, -0.275, 22.796], [3.587, 4.972, 22.789], [8.921, 3.694, 20.948], [10.589, -0.27, 22.788], [1.994, 6.311, 20.555], [9.014, 4.798, 19.257], [7.089, 6.448, 24.181], [1.837, 0.047, 24.608], [10.484, 8.8, 19.158], [5.505, -0.365, 19.122], [1.834, 2.489, 24.558], [10.53, 0.834, 18.937], [8.736, 6.382, 20.525], [5.334, 2.491, 24.562], [8.855, -0.252, 19.352], [3.586, 2.447, 22.602], [3.58, 9.317, 18.932], [7.027, 2.354, 20.458], [8.836, 5.301, 24.614], [2.133, 1.168, 20.185], [3.362, 3.714, 18.839], [1.789, 3.573, 21.018], [10.597, 3.576, 18.88], [10.587, 7.704, 22.601], [7.088, 7.702, 22.598], [7.162, 7.653, 20.549], [10.588, 6.451, 24.186], [5.338, 5.299, 24.603], [5.616, 6.666, 19.369], [10.589, 2.454, 22.6], [10.63, 6.054, 18.853], [3.589, 6.446, 24.177], [3.588, 7.698, 22.593], [10.589, 1.197, 24.182], [7.09, -0.27, 22.79], [7.089, 1.195, 24.186], [3.581, 2.645, 20.508], [8.953, 9.97, 17.172], [8.839, 0.048, 24.608], [1.838, 9.112, 23.08], [3.588, 1.196, 24.186], [10.706, 7.315, 20.47], [5.373, 3.608, 21.012], [8.837, 7.743, 24.554], [1.949, 5.081, 18.451], [5.337, 7.74, 24.551], [8.84, 2.489, 24.556], [5.337, 3.858, 23.083], [7.089, 4.977, 22.792], [8.838, 3.864, 23.086], [7.18, 0.904, 18.926], [7.234, 3.724, 18.995], [8.713, 8.94, 20.985], [1.84, 7.741, 24.552], [5.339, 9.112, 23.08], [5.102, 1.212, 20.254], [7.076, 9.991, 15.967], [1.84, 5.3, 24.61], [9.135, 3.442, 15.421], [7.083, 2.45, 22.605], [6.057, 7.91, 16.5], [6.202, 6.506, 17.594], [8.849, 1.217, 20.754], [5.142, 3.077, 17.574], [10.255, 7.37, 16.637], [8.517, 8.858, 15.079], [6.132, 10.295, 14.282], [3.454, 8.329, 16.644], [9.799, 5.32, 16.123], [0.513, 6.273, 13.933], [3.689, 0.96, 16.448], [8.059, 2.908, 17.245], [5.459, 5.202, 16.77], [1.943, 4.601, 16.461], [7.923, 7.176, 14.059], [3.097, 6.742, 18.337], [10.23, 9.0, 16.189], [5.383, -0.065, 17.11]]}, "run_times": ["melt and quench of 2 cells with the learned potential PET-MAD, 64 runs (161 atoms): 1,907 to 6,423 s each on 4 vCPUs (AMD EPYC, Intel Xeon).", "r²SCAN relaxation, 124 runs (161 atoms): 119 to 1,151 s each on 16 vCPUs (AMD EPYC, Intel Xeon).", "HSE06 single point, 4 runs (161 atoms): 482 to 932 s each on 16 vCPUs (AMD EPYC, Intel Xeon)."]}